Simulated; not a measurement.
{"formula": "Ho3PON4", "space_group": "I4/mcm", "property": "lattice thermal conductivity", "of": {"temperature_K": 300}, "method": {"name": "harmonic phonons by finite displacements in r²SCAN", "program": "Our DFT code for the forces and phonopy 4.13 for the interpolation, with our own scripts for the force constants and sums", "known_error": "In our tests of r²SCAN, 11 of 136 crystals with a measured structure had an imaginary mode, and in 7 crystals whose lowest mode was at 20i to 73i cm⁻¹, VASP's lay within 9 cm⁻¹ of it."}, "notes": ["Wavevectors q are in the reciprocal axes of the conventional cell.", "Our tests of these vibrations against measurement had no crystal with a partly filled 4f shell in the core.", "The remaining notes are on the crystal's structure and ground state.", "Ho is calculated as trivalent, with its 4f electrons held in the core, so their moment and levels are left out. Its PAW file is pslibrary's, regenerated with an added f projector that was set by agreement with VASP.", "The gap in r²SCAN is usually too narrow, but the 4f levels that are left out, above all Pr's and Tb's, can really lie inside a wide gap, and make the real one narrower still."], "caution": "Some of these results are doubtful; see the notes after them.", "values": {"conductivity_W_per_m_K": null}, "structure": {"cell": {"a": 6.302, "c": 10.531}, "sites": [["Ho", "4a", 0, 0, 0.25], ["Ho", "8h", 0.1747, 0.6747, 0], ["P", "4b", 0, 0.5, 0.25], ["O", "4c", 0, 0, 0], ["N", "16l", 0.142, 0.642, 0.3495]], "relaxed_in": "r²SCAN", "starting_structure": "a calculated one from the Open Quantum Materials Database"}, "ground_state": {"method": "r²SCAN", "program": "our DFT code", "energy_above_hull_meV_per_atom": 0, "magnetic_order_without_4f_moments": "none"}, "notes_on_the_results": {"notes": ["No conductivity was calculated, since the Boltzmann equation needs every phonon to be real.", "There are imaginary modes at 3 of the 4 wavevectors that were calculated. The lowest calculated mode is 123i cm⁻¹ at the zone-boundary point q = (0, 0, 1). It has 51% of its kinetic energy on O, 37% on N and 12% on Ho. O moves furthest. So the crystal would distort at 0 K, unless zero-point motion prevents it. Heat can make such a structure stable, which harmonic phonons can't show."]}, "run_times": {"this_property": ["Our DFT code, r²SCAN single point (18 atoms, 128 k-points): 16 s on 4 vCPUs (AMD EPYC).", "Our DFT code, r²SCAN single point, 41 runs: from 12 s (18 atoms, 128 k-points) to 39 s (36 atoms, 64 k-points) on 16 vCPUs (AMD EPYC), summing to 17 min.", "Our DFT code, r²SCAN DFPT permittivity and Born charges with their ground state (18 atoms, 75 k-points, 144-point k-mesh for the field's response in a reduced basis): 2.4 min on 16 vCPUs (AMD EPYC).", "phonopy, phonon spectrum and thermal properties from given force constants (18 atoms): 4 s on 4 vCPUs (AMD EPYC).", "phonopy, phonon density of states from given force constants (18 atoms): 3 s on 4 vCPUs (AMD EPYC).", "Together these used 5.2 vCPU-hours."]}}